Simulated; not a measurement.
{"formula": "ScCoRh2Ga4", "space_group": "R-3m", "property": "Bader charges", "method": {"name": "r²SCAN, with Bader's analysis of the density", "program": "our DFT code", "known_error": "In our tests on over 100 crystals, our DFT code's and VASP's mean charges of an element differed by 0.01 e in the median, and by about 0.3 e at most, in perchlorates, where our DFT code's match a calculation with all the electrons."}, "notes": ["Sites are numbered by element in the order of the structure's list, and are given only where an element's atoms differ by 0.05 e or more.", "A Bader charge is not an oxidation state: in a salt it's usually smaller, and in an alloy it also counts how the atoms share the space.", "Our own script averages the atoms' charges, and gives any maximum of the density on a bond between two like atoms of a non-metal or metalloid to those atoms.", "Electrons between the atoms, as in an electride, count as an atom's unless the density has a maximum there.", "The remaining notes are on the crystal's structure and ground state.", "r²SCAN puts the magnetic metals Cr, Fe and Co too low in energy beside many of their compounds, so one that has been made can seem unstable, most of all where that element is among its competing phases.", "A non-collinear magnetic order, of which none was calculated, may be lower.", "r²SCAN can give a metal moments that are too large, or that the real one lacks, and can choose the wrong order."], "caution": "The crystal's structure or ground state is in some doubt; see the notes after the results.", "values": {"mean_charges_e": {"Sc": 1.55, "Co": -0.11, "Rh": -1.03, "Ga": 0.16}, "charges_of_unlike_sites_e": {"Ga1": 0.44, "Ga2": -0.13}, "mean_basin_volumes_Å3": {"Sc": 11.8, "Co": 11.8, "Rh": 19.2, "Ga": 14.3}}, "structure": {"cell": {"a": 4.135, "c": 24.142}, "sites": [["Sc", "3a", 0, 0, 0], ["Co", "3b", 0, 0, 0.5], ["Rh", "6c", 0, 0, 0.2396], ["Ga", "6c", 0, 0, 0.1326], ["Ga", "6c", 0, 0, 0.3956]], "relaxed_in": "r²SCAN", "starting_structure": "a calculated one from the Alexandria database"}, "ground_state": {"method": "r²SCAN", "program": "our DFT code", "energy_above_hull_meV_per_atom": 100, "magnetic_order": "antiferromagnetic"}, "notes_on_the_results": {"notes": ["The remaining notes are on the crystal's structure and ground state.", "In its magnetic order, a distortion strains the crystal by up to 0.2%, which is averaged out in the structure that is given."]}, "run_times": {"this_property": ["Our DFT code, r²SCAN single point with Bader charges (16 atoms, 360 k-points, spin-polarised): 83 s on 16 vCPUs (AMD EPYC)."]}}